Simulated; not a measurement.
{"formula": "Ca2IrCu3Sn4", "space_group": "P-4m2", "property": "Mössbauer parameters", "of": {"nucleus": "119Sn"}, "method": {"name": "r²SCAN", "program": "dft", "known_error": "In our tests its isomer shifts missed 27 measured ones by 0.12 mm/s on average, and its splittings were typically a quarter off, and too large for tin(II)."}, "notes": ["The parameters are for atoms at rest. Velocities are for the γ ray of 23.87 keV. The splitting has the sign of eQVzz, for the excited level's tabulated quadrupole moment Q of −132 mb (Stone, IAEA, INDC(NDS)-0833, 2021). A site's number counts its element's sites in the structure's order.", "The isomer shift is against CaSnO₃ or SnO₂, from the density at the nucleus by a straight line that is fitted to the measured shifts of 27 sites. How well it ranks similar crystals hasn't been tested.", "Spin–orbit coupling is left out, which can move the gradients at and beside Ir and Sn. In our tests it moved some heavy elements' by next to nothing, and Bi's in Bi₂Se₃ by over half."], "structure": {"cell": {"a": 4.438, "c": 10.749}, "sites": [["Ca", "2g", 0, 0.5, 0.2407], ["Ir", "1a", 0, 0, 0], ["Cu", "1b", 0.5, 0.5, 0], ["Cu", "2g", 0, 0.5, 0.6356], ["Sn", "1c", 0.5, 0.5, 0.5], ["Sn", "1d", 0, 0, 0.5], ["Sn", "2g", 0, 0.5, 0.8708]], "relaxed_in": "r²SCAN", "starting_structure": "a calculated one from the Alexandria database"}, "values": {"sites": {"Sn1": {"isomer_shift_mm_per_s": 1.98, "quadrupole_splitting_mm_per_s": 1.15, "Vzz_1e21_V_per_m2": -13.9, "asymmetry": 0, "Vzz_axis": "along c"}, "Sn2": {"isomer_shift_mm_per_s": 1.99, "quadrupole_splitting_mm_per_s": 1.19, "Vzz_1e21_V_per_m2": -14.3, "asymmetry": 0, "Vzz_axis": "along c"}, "Sn3": {"isomer_shift_mm_per_s": 1.65, "quadrupole_splitting_mm_per_s": -0.67, "Vzz_1e21_V_per_m2": 7.63, "asymmetry": 0.64, "Vzz_axis": "at right angles to c"}}, "mean_isomer_shift_mm_per_s": 1.82}, "ground_state": {"method": "r²SCAN", "program": "dft", "energy_above_hull_meV_per_atom": 88, "magnetic_order": "none"}, "notes_on_the_results": {"notes": ["By Löwdin's projections, Sn1's valence shell holds 1.50 s and 3.03 p electrons, of which the p orbital along the axis of Vzz holds 1.21 electrons, and the two across it 0.91 each on average; Sn2's valence shell holds 1.50 s and 3.04 p electrons, of which the p orbital along the axis of Vzz holds 1.21 electrons, and the two across it 0.92 each on average; Sn3's valence shell holds 1.44 s and 3.18 p electrons, of which the p orbital along the axis of Vzz holds 1.08 electrons, and the two across it 1.05 each on average. These counts move charge from anions to cations, so they compare only between sites with like neighbours, and to about 0.03 electron. In our tests such counts followed large changes of a gradient, but not always those of about 10%. In a few test crystals an s electron was worth about +3.6 mm/s of shift, and a p electron −0.4."]}, "run_times": {"this_property": ["r²SCAN single point with electric field gradients (10 atoms, 1,960 k-points): 46 s on 16 vCPUs (Intel Xeon).", "r²SCAN single point with electric field gradients (10 atoms, 864 k-points): 1.8 min on 4 vCPUs (Intel Xeon).", "r²SCAN single point (10 atoms, 384 k-points): 75 s on 4 vCPUs (Intel Xeon).", "Together these used 25 vCPU-minutes."]}}